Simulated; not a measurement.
{"formula": "Tm", "space_group": "P6_3/mmc", "property": "sound speeds, the Debye temperature, and rough estimates of the thermal conductivity", "method": {"name": "Christoffel's equation for sound, starting from the crystal as relaxed in optB88-vdW", "program": "VASP 6.6.1", "run_in": "optB88-vdW", "by_quantity": ["Debye temperature, longitudinal speed of sound, transverse speed of sound: optB88-vdW, from the elastic constants"], "in_general": "The elastic constants, from strained cells in the ground state's own method, give the speeds and the Debye temperature. Cahill's model gives the conductivity of a glass, and Slack's formula a rough one for the crystal, with no scattering calculated and the anharmonicity guessed from Poisson's ratio. In our test on 51 measured crystals, with r²SCAN's elastic constants, Slack's was typically off by a factor of 2.6, either way. The ground state's own program gives the stresses. Our own scripts fit the elastic constants to them, and apply the published formulas.", "caveats": ["Our PAW files hold the 4f electrons of Tm in the core, as those of a trivalent ion, so its 4f moments and levels are left out unless a method treats that shell by name."]}, "values": {"longitudinal_sound_speed_of_a_polycrystal_in_km/s": 3.07, "shear_sound_speed_of_a_polycrystal_in_km/s": 1.81, "Debye_mean_of_the_sound_speeds_in_km/s": 2.0, "highest_sound_speed_in_any_direction_in_km/s": 3.16, "lowest_sound_speed_in_any_direction_in_km/s": 1.78, "acoustic_impedance_of_a_polycrystal_in_MRayl": 29.3, "Debye_temperature_from_the_elastic_constants_in_K": 193, "least_lattice_thermal_conductivity_at_300_K_by_Cahill's_model_in_W/(m_K)": 0.38, "lattice_thermal_conductivity_at_300_K_by_Slack's_formula_in_W/(m_K)": null}, "structure": {"cell": {"a": 3.527, "c": 5.466}, "sites": [["Tm", "2c", "1/3", "2/3", 0.25]], "relaxed_in": "optB88-vdW", "starting_structure": "a measured one from the Crystallography Open Database"}, "notes_on_the_results": {"notes": ["Sound, from the elastic constants by VASP's optB88-vdW: in a polycrystal 3.07 km/s lengthwise and 1.81 in shear, from a bulk modulus of 48.4 GPa, a shear modulus of 31.1 GPa and a density of 9.53 g/cm³. Its acoustic impedance is 29.3 MRayl.", "The three waves' speeds in km/s are 3.07, 1.80 and 1.78 along a; 3.16, 1.78 and 1.78 along c. Over all directions they range from 1.78 to 3.16.", "Debye temperature: 193 K, from a mean speed of 2.00 km/s, which is over the single crystal's directions and weights the slowest waves most.", "Cahill's model gives 0.38 W/(m K) at 300 K for the conductivity that its lattice would have as a glass, which is roughly the least that it could have.", "In optB88-vdW it is a metal, whose electrons carry and scatter heat, so Slack's estimate is left out."]}, "run_times": {"this_calculation": ["The learned potential PET-OMat, finite-difference Hessian to precondition DFT's relaxation, 4 runs (2 atoms): 1 to 13 s each on 4 vCPUs (AMD EPYC), summing to 27 s.", "VASP, optB88-vdW relaxation in a fixed cell for the elastic constants, 4 runs (2 atoms, 7,935 k-points): from 28 s (1 step) to 5.0 min (3 steps) on 16 vCPUs, summing to 9.8 min.", "Together these used 2.6 vCPU-hours."]}}